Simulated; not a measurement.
{"formula": "Sr2MnGaTe5", "space_group": "Cmc2_1", "property": "band gap", "method": {"name": "HSE06, without phonons or spin–orbit coupling", "program": "dft", "known_error": "In our tests HSE06 left no gap in two magnets that are measured to have one of about 1 eV or more."}, "notes": ["The calculation keeps the crystal's symmetry, so it could miss a gap that needs orbitals or charges to order, or atoms to pair.", "The remaining notes are on the crystal's structure and ground state.", "r²SCAN+rVV10 can give a metal moments that are too large, or that the real one lacks, and can choose the wrong order."], "caution": "The crystal's structure or ground state is in some doubt; see the notes after the results.", "structure": {"cell": {"a": 4.248, "b": 20.368, "c": 13.264}, "sites": [["Sr", "4a", 0, 0.1109, 0], ["Sr", "4a", 0, 0.1178, 0.3648], ["Mn", "4a", 0, 0.2279, 0.631], ["Ga", "4a", 0, 0.4301, 0.2139], ["Te", "4a", 0, 0.0459, 0.6024], ["Te", "4a", 0, 0.2772, 0.9928], ["Te", "4a", 0, 0.3032, 0.2614], ["Te", "4a", 0, 0.3593, 0.678], ["Te", "4a", 0, 0.4894, 0.385]], "relaxed_in": "r²SCAN+rVV10", "starting_structure": "a calculated one from the Alexandria database"}, "values": {"band_gap_eV": 0.0}, "ground_state": {"method": "r²SCAN+rVV10", "program": "dft", "energy_above_hull_meV_per_atom": 70, "band_gap_eV": 0.0, "band_gap_with_spin_orbit_eV": 0.0, "magnetic_order": "ferromagnetic", "kind_of_order_is_decided_in_this_method": false}, "notes_on_the_results": {"notes": ["The valence and conduction bands overlap, by at least 0.53 eV.", "It isn't counted as a half-metal in HSE06: the minority spin has a gap of 1.41 eV, but the Fermi level lies at or beyond its lower edge.", "The remaining notes are on the crystal's structure and ground state.", "The magnetic order is undecided, since the lowest states are too close to rank with confidence."]}, "run_times": {"this_property": ["HSE06 single point with band energies, 2 runs (18 atoms, 24 k-points, bands at 10 k-points, spin-polarised): 1.9 min each on 32 vCPUs (AMD EPYC).", "PBEsol+U single point, 2 runs (18 atoms, 10 k-points, spin-polarised): 20 to 22 s each on 4 vCPUs (AMD EPYC).", "PBEsol+U search for the lowest filling of the orbitals (18 atoms, 10 k-points, spin-polarised, light settings): 34 s on 4 vCPUs (AMD EPYC).", "Together these used 2.1 vCPU-hours."]}}